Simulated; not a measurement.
{"formula": "YN", "space_group": "Fm-3m", "property": "barrier to an ion's migration", "of": {"ion": "Y", "charge": 3, "mechanism": "interstitial", "path": "the easiest"}, "method": {"name": "HSE06 in a supercell, on paths from nudged elastic bands in the learned potential PET-MAD", "program": "The DFT code, with UPET 0.3.1 and ASE 3.30 for the paths", "known_error": "In our tests on 21 barriers of charged defects in insulators, nearly all of them vacancies, HSE06 missed the measured one by 0.16 eV on average and was too low in 17, where r²SCAN missed by 0.13 eV; none of those had a charge of over 2, for which supercells err more."}, "notes": ["The barrier is the least energy, above the lowest form of one isolated interstitial, at which the hops that were found join into an endless path. The energy to make the interstitial, its binding to other defects, and zero-point motion are left out.", "The potential's own values, the hops' lengths and the size corrections come from structures that the learned potential PET-MAD relaxed and DFT didn't. The potential was trained on r²SCAN, and has no notion of charge.", "Each energy has its own size correction, for the strain between the defect and its periodic copies, which the potential finds in a cell of 324 atoms. By a sum over point charges, the charge's interaction with its copies makes the barrier too high by about 1.2 eV divided by the static permittivity, which wasn't calculated.", "HSE06 samples the supercell's whole zone with a mesh of 8 k-points.", "Fixed settings of the search for hops, unless a run says otherwise: BFGS relaxes the defect's forms to 0.015 eV/Å or for 150 steps, whichever comes first. A band starts with 5 to 9 images between its ends, and has springs of 1 eV/Å² and the improved tangent. FIRE moves it to 0.3 eV/Å or for 25 steps, and then, with its top image climbing and looser limits for the others, to 0.04 eV/Å or for 80 steps. A band that passes a resting place is split there. A top image that hasn't settled is then moved on its own, by BFGS. A hop is given up if its ends relax to other places, if over 0.12 eV/Å is left on its top image, or if an atom jumps over 2.2 Å between images. In a larger cell BFGS relaxes each form and saddle to 0.01 eV/Å or for 110 steps, with a saddle kept from moving along its band. Any band still running 120 minutes into the search is stopped, and so is any relaxation at 180 minutes.", "Fixed settings of DFT's correction of a hop: it takes up to 10 quasi-Newton steps, which start from the potential's force constants and move no atom over 0.2 Å. They end once the next is predicted to change the energy by under 0.02 eV, or 0.06 after the last that is allowed, and that change is added. A saddle whose first forces reach 0.15 eV/Å (rms) is also tested by a step off it, if any step is left. HSE06 takes its own such steps after the semilocal functional's, from that one's geometry and force constants wherever it has settled the cell."], "caution": "Some of these results are doubtful; see the notes after them.", "structure": {"cell": {"a": 4.896}, "sites": [["Y", "4a", 0, 0, 0], ["N", "4b", 0.5, 0.5, 0.5]], "relaxed_in": "r²SCAN", "starting_structure": "a measured one from the Crystallography Open Database"}, "values": {"barrier_eV": 1.24, "path_crosses_the_crystal": "in all three directions", "hops_calculated_in_DFT": [{"between": "two like interstitial sites", "atoms_move_by_Å": [2.12, 2.12], "saddle_above_the_lowest_form_eV": 1.24}], "neighbours_of_the_ion_that_moves_farthest": {"at_the_limiting_saddle": "3 N at 2.16 Å and 4 Y at 2.62 to 2.72 Å", "nearest_other_atom_there": "N at 2.62 Å", "nearest_N_there_had_they_not_moved": "2.00 Å"}, "size_correction_in_the_barrier_eV": -0.11, "by_the_learned_potential_alone": {"barrier_eV": 1.07, "energies_along_the_limiting_hop_without_size_correction_eV": [0.0, 0.22, 0.83, 1.18, 0.71, 0.17, 0.0], "limiting_hop_bows_by_Å": 0.0}}, "ground_state": {"method": "r²SCAN", "program": "dft", "energy_above_hull_meV_per_atom": 0, "magnetic_order": "none"}, "notes_on_the_results": {"notes": ["The supercell has 54 atoms and repeats every 10.4 Å, with the crystal's lattice held. The interstitial is made by adding Y³⁺, against a uniform background charge, so no polaron goes with it. A real interstitial may take a lower charge than that. The lattice is r²SCAN's, and HSE06's own could give another barrier. The potential has no notion of charge, so its own energies may be those of another charge.", "As the potential relaxes it, without DFT, the interstitial is at (0.25, 0.25, 0.25), with 4 N at 2.18 Å and 4 Y at 2.55 Å.", "For comparison, r²SCAN by the DFT code puts the limiting saddle 1.25 eV above the same form of the interstitial, with the same correction for the cell's size, where HSE06 has 1.24.", "On the interstitial and the saddle as r²SCAN had relaxed them, HSE06 found forces of 0.05 and 0.08 eV/Å (rms), so small that the gain from relaxing was only estimated.", "In the supercell the potential has 1.18 eV for the saddle that limits its own easiest path, and on the same structures, with no atom moved, a second potential, PET-OMat, has 1.41 eV.", "The search follows a limited number of forms and hops, and can miss a lower path. Of 5 candidate hops, 2 were followed to a saddle, and 1 of those proved to be several hops in a row.", "The remaining notes are on the crystal's structure and ground state.", "At its size, the gap in r²SCAN is typically 20 to 40% too narrow, by our tests, and can be under half the real one."]}, "run_times": {"this_property": ["HSE06 single point, 3 runs: from 3 s (2 atoms, 7×7×7 k-mesh) to 44 s (55 atoms, 2×2×2 k-mesh, charged cell) on 16 vCPUs (AMD EPYC), summing to 68 s.", "r²SCAN single point, 6 runs: from 4 s (2 atoms, 7×7×7 k-mesh) to 20 s (55 atoms, 2×2×2 k-mesh, charged cell) on 4 vCPUs (AMD EPYC), summing to 84 s.", "r²SCAN single point (55 atoms, 2×2×2 k-mesh, charged cell): 12 s on 16 vCPUs (AMD EPYC).", "The learned potential PET-MAD, relaxations and nudged elastic bands for an interstitial's hops (55 atoms, at least 2 paths, minima and saddles relaxed again with 325 atoms): 1.7 min on 16 vCPUs (Intel Xeon).", "The learned potential PET-MAD, finite-difference Hessian to precondition DFT's steps, 2 runs (55 atoms): 35 to 42 s each on 4 vCPUs (AMD EPYC).", "Together these used 59 vCPU-minutes."]}}